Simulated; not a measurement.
{"formula": "SrLa2PtO5", "space_group": "P4/mbm", "property": "band gap", "method": {"name": "HSE06, without phonons or spin–orbit coupling, but for the values that name the coupling", "program": "dft", "known_error": "We have no test on such crystals, and in our tests on nine compounds of Pd, Pt or Ir without moments, none an oxide, fluoride or chloride, HSE06 missed the measured gap by 0.3 eV on average, either way."}, "notes": ["If this gap lies between the filled and the empty d levels of Pt, excitations within that shell can absorb light far below it.", "The change that spin–orbit coupling makes to the gap is from HSE06 made self-consistent with it."], "structure": {"cell": {"a": 6.852, "c": 5.877}, "sites": [["Sr", "2a", 0, 0, 0], ["La", "4h", 0.1739, 0.6739, 0.5], ["Pt", "2d", 0, 0.5, 0], ["O", "2b", 0, 0, 0.5], ["O", "8k", 0.3545, 0.8545, 0.242]], "relaxed_in": "r²SCAN", "starting_structure": "a calculated one from the Alexandria database"}, "values": {"band_gap_eV": 3.82, "gap_type": "indirect", "valence_top_at": "Z", "conduction_bottom_at": "M", "least_direct_gap_eV": 4.16, "least_direct_gap_at": "M", "band_gap_with_spin_orbit_eV": 3.66, "least_direct_gap_with_spin_orbit_eV": 3.87}, "ground_state": {"method": "r²SCAN", "program": "dft", "energy_above_hull_meV_per_atom": 41, "band_gap_eV": 2.86, "band_gap_with_spin_orbit_eV": 2.71, "magnetic_order": "none"}, "run_times": {"this_property": ["HSE06 single point with band energies, 2 runs (18 atoms): 22 s (3×3×3 k-mesh, bands at 2 k-points) and 34 s (36 k-points, bands at 5 k-points) on 16 vCPUs (AMD EPYC).", "HSE06+SOC single point with band energies (18 atoms, 3×3×3 k-mesh, bands at 2 k-points): 81 s on 32 vCPUs (AMD EPYC).", "Together these used 58 vCPU-minutes."]}}